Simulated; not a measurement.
{"formula": "Na3Sr2TaO6", "space_group": "C2/m", "property": "refractive index and optical absorption", "method": {"name": "r²SCAN by independent particles, moved to HSE06's gap, without excitons, local fields, phonons or spin–orbit coupling", "program": "dft", "known_error": "In our tests on 54 crystals with direct gaps over 1.2 eV, it missed the refractive index measured below the gap by 3% on average, while Abbe numbers were about a quarter too high, and absorption near the edge was often only half the measured."}, "notes": ["The onsets share the error of HSE06's gap. In our tests on 35 oxides of early transition metals to which it gave over 4 eV, HSE06's gap was always wider than the measured one, mostly an edge of absorption, by 1.0 eV on average.", "The remaining notes are on the crystal's structure and ground state.", "In a wide-gap oxide of Ti, V, Nb, Ta, Mo or W, the gap in r²SCAN is typically 0 to 15% below the measured edge of absorption, by our tests."], "values": {"refractive_index_at_long_wavelengths": 1.81, "electronic_permittivity": 3.28, "refractive_index_at_589_nm": 1.84, "refractive_index_at_589_nm_by_polarisation": {"nearly perpendicular to the ab plane": 1.81, "at 6° from a": 1.86, "along b": 1.86}, "birefringence_at_long_wavelengths": 0.051, "birefringence_at_589_nm": 0.054, "abbe_number": 35, "onset_of_direct_absorption_at_1_per_μm_eV": 5.52, "onset_above_band_gap_eV": 0.21, "onset_of_direct_absorption_at_10_per_μm_eV": 5.94, "direct_absorption_at_589_nm_per_μm": 0, "efficiency_of_an_ideal_solar_cell_0.5_μm_thick_by_direct_absorption_percent": 0.0}, "structure": {"cell": {"a": 5.977, "b": 10.498, "c": 5.799, "beta": 109.74}, "sites": [["Na", "2a", 0, 0, 0], ["Na", "4g", 0, 0.3533, 0], ["Sr", "4h", 0, 0.1683, 0.5], ["Ta", "2d", 0, 0.5, 0.5], ["O", "4i", 0.2863, 0, 0.7046], ["O", "8j", 0.2064, 0.3629, 0.7151]], "relaxed_in": "r²SCAN", "starting_structure": "a calculated one, made by putting other elements into a structure from the Materials Project or the Crystallography Open Database and relaxing it with the learned potential PET-OMat"}, "ground_state": {"method": "r²SCAN", "program": "dft", "energy_above_hull_meV_per_atom": 22, "magnetic_order": "none"}, "notes_on_the_results": {"notes": ["Every transition is moved up by 0.95 eV, which makes the least direct gap 5.33 eV, as in HSE06. The band gap in HSE06 is 5.31 eV, and without phonons nothing is absorbed between the two.", "The transition across r²SCAN's least direct gap, at Γ, is forbidden or nearly so: its Kane energy 2|p|²/m is under 0.01 eV. The first transition at that point whose mean Kane energy is 1 eV or more lies 0.18 eV higher.", "The polarisations' onsets lie close together: their spread, from where one reaches 1 per μm to where all do, is 0.03 eV.", "Up to 12 eV, the mean ε₂, smoothed by 0.1 eV, has peaks of 6.6 at 6.6 eV, 2.9 at 9.2 eV and 3.2 at 10.2 eV."]}, "run_times": {"this_property": ["HSE06 single point with band energies (12 atoms, 36 k-points, bands at 3 k-points): 10 s on 16 vCPUs (AMD EPYC).", "r²SCAN single point with independent-particle optics (12 atoms, 96 k-points, 24-point k-mesh for the optics, 100 bands, k·p interpolation between the k-points): 30 s on 4 vCPUs (AMD EPYC).", "r²SCAN single point with independent-particle optics (12 atoms, 96 k-points, 1 k-point for the optics, 37 empty bands): 10 s on 4 vCPUs (AMD EPYC).", "Together these used 5.3 vCPU-minutes."]}}